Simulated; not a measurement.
{"formula": "Sr3Al2Ge2", "space_group": "Immm", "property": "dilute substitutional solute", "of": {"solute": "Ga"}, "method": {"name": "r²SCAN supercell, relaxed in a fixed cell and corrected for its strain", "program": "dft", "known_error": "In pure non-magnetic metals, plain r²SCAN missed 22 measured heats of solution by 0.13 eV on average and up to 0.5, 32 changes of volume by 0.6 Å³ and up to 3.8, with transition metals' the worst, and 18 bindings with a vacancy by 0.07 eV and up to 0.2, and all three heats at saturation were 0.3 to 0.7 eV too high; no compound was checked."}, "notes": ["One atom of Ga took the place of one of Ge or Al or Sr in a supercell of 56 atoms that repeats every 9.7 Å, and the atoms were relaxed in the fixed cell. Each of four unlike sites was calculated.", "An element's sites are numbered in the order in which the structure lists them."], "structure": {"cell": {"a": 4.234, "b": 4.87, "c": 19.234}, "sites": [["Sr", "2a", 0, 0, 0], ["Sr", "4j", 0.5, 0, 0.1844], ["Al", "4i", 0, 0, 0.4336], ["Ge", "4j", 0.5, 0, 0.3595]], "relaxed_in": "r²SCAN", "starting_structure": "a calculated one from the Materials Project"}, "values": {"replaces": "Ge", "heat_of_solution_from_its_element_eV": -0.77, "chemical_potential_of_the_replaced_atom_for_that_heat_from_its_element_eV": -1.37, "replaces_at_saturation": "Al", "heat_of_solution_at_saturation_eV": -0.02, "change_of_volume_Å3_per_solute_atom": 6.0}, "ground_state": {"method": "r²SCAN", "program": "dft", "energy_above_hull_meV_per_atom": 0, "magnetic_order": "none"}, "notes_on_the_results": {"notes": ["Its heat of solution on Ge is −0.77 eV, counted from α-Ga (space group Cmce), so dissolving it gives off heat. That is for the growth of the host that favours the solute most, with a chemical potential, counted from the element at 0 K, of −1.37 eV for Ge, in equilibrium with solid Sr₂Ge from the Materials Project and solid SrAl₂ from the Materials Project. The heat would be −0.76 eV on Al, 1.08 eV on Sr2 and 1.92 eV on Sr1, in the growth that favours each. So those differences needn't be site preferences. The Ga prefers the site of Ge to that of Al by 0.11 eV where the host is grown poorest in Ge, the site of Al to that of Ge by 0.43 eV where it is poorest in Al, and the site of Al to that of Ge by 0.61 eV where it is poorest in Sr. At saturation the heat on Al is −0.02 eV, with chemical potentials, counted from the elements at 0 K, of −0.50 eV for Ga and −0.17 eV for Al, in equilibrium with solid Sr₃Ga₂Ge₂ (structure by analogy). That heat depends on how stable solid Sr₃Ga₂Ge₂ really is, for which only a predicted structure was used. With little or no cost even then, it may dissolve far beyond the dilute limit, or form a compound that isn't listed.", "With the Ga on Ge, relaxing moves the nearest atoms: 2 Al by 0.01 Å inwards. The Ga stays on the site, and as nearest neighbours has 2 Al at 2.54 Å. By the cell's stress and the host's bulk modulus, each atom of Ga would swell the crystal by 6.0 Å³, or 21% of a mean atom's volume. This state has no moments, and no run started with one on the solute.", "On Al the Ga would change the volume by −3.3 Å³, and has 1 Al at 2.50 Å and 2 Ge at 2.57 Å. On Sr2 it would change the volume by −7.8 Å³, and has 2 Al at 2.80 Å, 5 Ge at 3.36 to 4.07 Å and 2 Sr at 3.65 Å. On Sr1 it would change the volume by −7.9 Å³, and has 8 Al at 3.47 Å, 4 Ge at 3.72 Å and 4 Sr at 4.05 Å.", "No site between the atoms was calculated. Each cell was relaxed again after the Ga had been pushed 0.3 Å off its place, so that no symmetry could hold it. That gained no more than 0.02 eV. A lower form may still have been missed. Zero-point motion and the entropy of vibrations are left out."]}, "run_times": {"this_property": ["Choice of a supercell: 3 s on 16 vCPUs (AMD EPYC).", "r²SCAN single point, 7 runs: from 26 s (7 atoms, 864 k-points) to 1.9 min (56 atoms, 108 k-points) on 16 vCPUs (AMD EPYC), summing to 7.5 min.", "r²SCAN relaxation in a fixed cell, 12 runs (56 atoms, 16 k-points): from 29 s (4 steps) to 1.7 min (7 steps) on 16 vCPUs (AMD EPYC), summing to 11 min.", "Together these used 5.0 vCPU-hours.", "Its runs, timed or not, include those on the perfect crystal, but not any shared ones behind its elements' energies and its competing phases."]}}